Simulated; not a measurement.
{"formula": "KMgVO4", "space_group": "R-3", "property": "electric field gradients and quadrupole couplings", "method": {"name": "r²SCAN", "program": "dft", "known_error": "In our tests on 74 crystals, 83 quadrupole couplings of various elements lay typically 10% from the measured ones, and within 25% four times in five, though small ones can be far off."}, "notes": ["The gradients are for atoms at rest. Vzz is the tensor's principal value of largest size. A coupling is the size of eQVzz/h, for the isotope's tabulated quadrupole moment Q (Stone, IAEA, INDC(NDS)-0833, 2021). A site's number counts its element's sites in the structure's order.", "The remaining notes are on the crystal's structure and ground state.", "In a chromate or an alkali metal's vanadate, the gap in r²SCAN can be too wide, as four were by 15 to 23% in our tests."], "structure": {"cell": {"a": 5.081, "c": 28.534}, "sites": [["K", "6c", 0, 0, 0.2132], ["Mg", "6c", 0, 0, 0.3359], ["V", "6c", 0, 0, 0.0605], ["O", "6c", 0, 0, 0.1194], ["O", "18f", 0.0065, 0.3482, 0.6254]], "relaxed_in": "r²SCAN", "starting_structure": "a guess, made by putting other elements into another crystal's structure, and relaxing or resizing it with learned potentials"}, "values": {"sites": {"K": {"Vzz_1e21_V_per_m2": -2.63, "asymmetry": 0.0, "isotope": "39K", "quadrupole_coupling_size_MHz": 3.83, "highest_NQR_line_MHz": 1.92}, "Mg": {"Vzz_1e21_V_per_m2": 0.016, "asymmetry": 0.0, "isotope": "25Mg", "quadrupole_coupling_size_MHz": 0.075, "highest_NQR_line_MHz": 0.023}, "V": {"Vzz_1e21_V_per_m2": -0.88, "asymmetry": 0.0, "Vzz_axis": "along c (towards a neighbouring O)", "isotope": "51V", "quadrupole_coupling_size_MHz": 1.11, "highest_NQR_line_MHz": 0.237}, "O1": {"Vzz_1e21_V_per_m2": 1.18, "asymmetry": 0.0, "isotope": "17O", "quadrupole_coupling_size_MHz": 0.732, "highest_NQR_line_MHz": 0.22}, "O2": {"Vzz_1e21_V_per_m2": 3.0, "asymmetry": 0.73, "isotope": "17O", "quadrupole_coupling_size_MHz": 1.86, "highest_NQR_line_MHz": 0.513}}}, "ground_state": {"method": "r²SCAN", "program": "dft", "energy_above_hull_meV_per_atom": 0, "magnetic_order": "none"}, "notes_on_the_results": {"notes": ["By Löwdin's projections, V's d orbitals hold 3.28 electrons, and dxy + dx²−y² − (dxz + dyz)/2 − dz² is −0.12, with z along the axis of Vzz. These counts move charge from anions to cations, so they compare only between sites with like neighbours, and to about 0.03 electron. A positive imbalance makes Vzz more positive, but uneven p orbitals, which aren't counted, often outweigh it."]}, "run_times": {"this_property": ["r²SCAN single point with electric field gradients (14 atoms, 242 k-points): 20 s on 4 vCPUs (Intel Xeon).", "r²SCAN single point (14 atoms, 242 k-points): 27 s on 4 vCPUs (Intel Xeon).", "Together these used 3.1 vCPU-minutes."]}}